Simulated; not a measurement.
{"formula": "Y8P3OS4", "space_group": "R-3m", "property": "optical response and colour of a metal", "method": {"name": "r²SCAN", "program": "dft", "known_error": "In our tests on 21 metals, its reflectance near 633 nm missed the measured one by 4 percentage points in the median, but by 19 to 28 in copper, TiN and AuAl₂, and in an earlier test by 38 in VN."}, "notes": ["The spectrum is that of independent particles, without local fields or spin–orbit coupling. The free electrons' damping isn't calculated, but taken as 0.1 eV. The transitions between bands are smeared by 0.1 eV, and their lifetimes, which would smooth peaks and dips, are left out.", "A reflectance is a flat surface's at normal incidence, and the colour is that of its mirror reflection in daylight. They and ε are means over polarisations. The film is free-standing and has that mean ε, and the sunlight is AM1.5G. The sphere is far smaller than the wavelength, and a value for a range is a mean over photon energy. The dip is the lowest clear local minimum from 390 to 750 nm, and its place is only rough.", "The lowest plasmon is taken as the first energy at which ε₁ rises through zero with an ε₂ under 2, or under 5 if that zero is sharp. The strongest peak of energy loss can lie far higher."], "values": {"unscreened_plasma_energy_of_free_electrons_eV": 3.98, "least_unscreened_plasma_energy_over_polarisations_eV": 3.59, "polarisation_of_plasmon_and_onset": "across c", "lowest_plasmon_eV": 2.17, "interband_onset_eV": null, "width_of_clear_window_above_plasmon_eV": 0.0, "reflectance_percent": {"450 nm": 16, "550 nm": 8, "633 nm": 51, "650 nm": 57}, "permittivity_at_633_nm": {"ε1": -2.0, "ε2": 1.9}, "dip_in_reflectance": {"wavelength_nm": 530, "reflectance_percent": 6}, "interband_ε2": {"0.5 eV": 39, "0.75 eV": 9.8, "1 eV": 7.8, "1.25 eV": 4.9, "1.5 eV": 3.1, "2 eV": 1.6, "3 eV": 3.3, "5 eV": 5.5}, "plasmonic_quality_−ε1/ε2_at_633_nm": 1.1, "colour_CIELAB": {"L*": 50, "a*": 47, "b*": 7, "C*": 47}, "sunlight_absorbed_by_an_opaque_piece_percent": 44, "daylight_through_a_10_nm_film_percent": 85, "width_of_hyperbolic_range_eV": 0.0, "absorption_of_a_small_sphere_in_water_um2_per_um3": {"400 to 700 nm": 27, "700 to 1350 nm": 16}, "mean_interband_ε2_from_800_to_2500_nm": 9.6}, "structure": {"cell": {"a": 7.769, "c": 19.239}, "sites": [["Y", "6c", 0, 0, 0.2474], ["Y", "18h", 0.1611, 0.8389, 0.5776], ["P", "9d", 0.5, 0, 0.5], ["O", "3b", 0, 0, 0.5], ["S", "3a", 0, 0, 0], ["S", "9e", 0.5, 0, 0]], "relaxed_in": "r²SCAN", "starting_structure": "a calculated one from the Alexandria database"}, "ground_state": {"method": "r²SCAN", "program": "dft", "energy_above_hull_meV_per_atom": 94, "magnetic_order": "none"}, "notes_on_the_results": {"notes": ["The free electrons' plasma energy is 3.98 eV (4.2 across c and 3.6 along c). The plasmon is given for light polarised across c, where the crystal conducts best. With the transitions between bands, the lowest plasmon lies at 2.17 eV, where that polarisation's ε₁ rises through zero and ε₂, with the free electrons' part, is 1.2. By axis, the lowest plasmons are: 2.17 eV across c and 2.16 eV along c.", "Up to 8 eV, the mean ε₂ of the transitions between bands has a local peak of 7.5 at 6.4 eV. For light polarised across c, the ε₂ of the transitions between bands is already over 1 at 0.3 eV, the lowest energy that is looked at, so no onset is given. It is over 1 at the plasmon, so no clear window, in which it would stay under 1, opens there.", "At 633 nm, depending on the polarisation, it reflects 54% across c and 46% along c, a contrast of 9 points by the unrounded values.", "Between 0.5 and 5 eV, a small sphere of it in water absorbs with its most prominent peak at 1.85 eV, where its cross-section for each volume is 91 μm² per μm³ and ε is −3.2 + 1.9i. The sphere's plasmon needs ε₁ near −3.5 and a small ε₂."]}, "run_times": {"this_property": ["r²SCAN single point with independent-particle optics (16 atoms, 6×6×6 k-mesh, 204 bands, k·p interpolation between the k-points): 3.2 min on 4 vCPUs (Intel Xeon)."]}}